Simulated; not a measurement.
{"formula": "LaCrO4", "space_group": "P2_1/c", "property": "refractive index and optical absorption", "method": {"name": "r²SCAN+U by independent particles, moved to HSE06's gap, without excitons, local fields, phonons or spin–orbit coupling", "program": "dft", "known_error": "We have no test on magnets, and in our tests on 54 other crystals with direct gaps over 1.2 eV, it missed the refractive index measured below the gap by 3% on average."}, "notes": ["HSE06 can hold up moments and open a false gap in a compound that is really a metal, as many with one d electron or a mixed valence are.", "The onsets share the error of HSE06's gap. In our tests on 44 magnetic insulators of 3d metals, HSE06 missed the measured gap, mostly an edge of absorption, by 0.7 eV on average, and was usually too wide.", "Coordinates of k are in the reciprocal axes of the conventional cell.", "The remaining notes are on the crystal's structure and ground state.", "r²SCAN+U can choose the wrong magnetic order, or give one to a crystal that really has none."], "caution": "Some of these results are doubtful; see the notes after them.", "structure": {"cell": {"a": 6.687, "b": 7.224, "c": 8.348, "beta": 125.25}, "sites": [["La", "4e", 0.1793, 0.1566, 0.2819], ["Cr", "4e", 0.3101, 0.6659, 0.1962], ["O", "4e", 0.1005, 0.661, 0.6081], ["O", "4e", 0.181, 0.0004, 0.7543], ["O", "4e", 0.342, 0.6146, 0.0143], ["O", "4e", 0.3949, 0.2104, 0.1212]], "relaxed_in": "r²SCAN+U (U = 1 eV on Cr)", "starting_structure": "a calculated one from the Materials Project"}, "values": {"refractive_index_at_long_wavelengths": 2.12, "electronic_permittivity": 4.51, "refractive_index_at_589_nm": 2.26, "refractive_index_at_589_nm_by_polarisation": {"along b": 2.18, "nearly perpendicular to the ab plane": 2.24, "at 6° from a": 2.36}, "birefringence_at_long_wavelengths": 0.143, "birefringence_at_589_nm": 0.178, "abbe_number": null, "onset_of_direct_absorption_at_1_per_μm_eV": 2.4, "onset_above_band_gap_eV": 0.11, "onset_of_direct_absorption_at_10_per_μm_eV": 2.51, "direct_absorption_at_589_nm_per_μm": 0, "efficiency_of_an_ideal_solar_cell_0.5_μm_thick_by_direct_absorption_percent": 9.8}, "ground_state": {"method": "r²SCAN+U", "program": "dft", "energy_above_hull_meV_per_atom": 0, "magnetic_order": "ferromagnetic", "kind_of_order_is_decided_in_this_method": false}, "notes_on_the_results": {"notes": ["Every transition is moved up by 1.75 eV, which makes the least direct gap 2.40 eV, as in HSE06. The band gap in HSE06 is 2.30 eV, and without phonons nothing is absorbed between the two.", "The transition across r²SCAN+U's least direct gap, at a point near k = (0, 0.33, 0), is forbidden or nearly so: its Kane energy 2|p|²/m is under 0.01 eV. No transition at that point up to 3.0 eV higher has a mean Kane energy of 1 eV.", "The polarisations' onsets lie close together: their spread, from where one reaches 1 per μm to where all do, is 0.03 eV.", "Up to 9 eV, the mean ε₂, smoothed, has peaks of 2.0 at 2.6 eV, 2.2 at 4.9 eV and 6.1 at 7.2 eV.", "The mean index rises by 0.1993 from 656 to 486 nm, for an Abbe number of 6.3, which doesn't count, since the crystal absorbs at or near those wavelengths.", "Sunlight (AM1.5G) offers 9.0 mA/cm² above the band gap of 2.30 eV, of which a film 500 nm thick on a mirror, with no reflection at its front, absorbs 5.4 by direct transitions. With only the radiative loss of a perfect absorber with that gap, a film's efficiency would be 9.8%. That is as uncertain as the absorption near the edge.", "The shift exceeds the gap that it corrects, so the strength of the absorption near the edge is uncertain. Where that absorption is strong, the index is uncertain too, even at long wavelengths. In a magnet one shift for all transitions is crude, and those within an ion's own shell, which colour many such crystals, are missing. r²SCAN+U misplaces the f levels of La, so the transitions from or to them are unreliable.", "The remaining notes are on the crystal's structure and ground state.", "The magnetic order is undecided, since the lowest states are too close to rank with confidence.", "In our tests on oxides of tetravalent or pentavalent Cr, so narrow a gap in r²SCAN with a U was typically a quarter of HSE06's. So it may be several times too narrow, though the only one that we could set against measurement was too wide."]}, "run_times": {"this_property": ["HSE06 single point with band energies (24 atoms, 3×3×3 k-mesh, bands at 2 k-points, spin-polarised): 68 s on 16 vCPUs (AMD EPYC).", "r²SCAN+U single point with independent-particle optics, 2 runs (24 atoms, 126 k-points, spin-polarised): 69 s (1 k-point for the optics, 99 empty bands) and 24 min (139 empty bands) on 16 vCPUs (AMD EPYC).", "Together these used 7.1 vCPU-hours."]}}